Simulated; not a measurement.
{"formula": "Co3OF5", "space_group": "Amm2", "property": "refractive index and optical absorption", "method": {"name": "r²SCAN+U by independent particles, moved to HSE06's gap, without excitons, local fields, phonons or spin–orbit coupling", "program": "dft", "known_error": "We have no test on magnets, and in our tests on 54 other crystals with direct gaps over 1.2 eV, it missed the refractive index measured below the gap by 3% on average."}, "notes": ["In a magnet one shift for all transitions is crude, and those within an ion's own shell, which colour many such crystals, are missing.", "The onsets share the error of HSE06's gap. In our tests on 44 magnetic insulators of 3d metals, HSE06 missed the measured gap, mostly an edge of absorption, by 0.7 eV on average, and was usually too wide.", "The remaining notes are on the crystal's structure and ground state.", "In our tests on five chlorides and bromides, the gap in r²SCAN with a U was up to 1.5 eV too narrow. We have tested no fluoride, whose gap may be several eV too narrow.", "r²SCAN+U can choose the wrong magnetic order, or give one to a crystal that really has none."], "structure": {"cell": {"a": 9.428, "b": 6.697, "c": 6.422}, "sites": [["Co", "2a", 0, 0, 0], ["Co", "2b", 0.5, 0, 0.4996], ["Co", "4c", 0.1738, 0, 0.5], ["Co", "4c", 0.334, 0, 0.0365], ["O", "4c", 0.3357, 0, 0.3071], ["F", "2a", 0, 0, 0.3066], ["F", "2a", 0, 0, 0.6928], ["F", "4c", 0.3366, 0, 0.7232], ["F", "4e", 0.5, 0.1937, 0.0072], ["F", "8f", 0.1698, 0.1949, 0.0038]], "relaxed_in": "r²SCAN+U (U = 2.3 eV on Co)", "starting_structure": "a calculated one from the Materials Project"}, "values": {"refractive_index_at_long_wavelengths": 1.8, "electronic_permittivity": 3.25, "refractive_index_at_589_nm": 1.91, "refractive_index_at_589_nm_by_polarisation": {"along a": 1.78, "along b": 1.63, "along c": 2.26}, "birefringence_at_long_wavelengths": 0.449, "birefringence_at_589_nm": 0.628, "abbe_number": null, "onset_of_direct_absorption_at_1_per_μm_eV": 2.86, "onset_of_direct_absorption_at_10_per_μm_eV": 3.11, "direct_absorption_at_589_nm_per_μm": 0}, "ground_state": {"method": "r²SCAN+U", "program": "dft", "energy_above_hull_meV_per_atom": 44, "magnetic_order": "ferrimagnetic", "kind_of_order_is_decided_in_this_method": false}, "notes_on_the_results": {"notes": ["Every transition is moved up by 1.26 eV, which makes the least direct gap 2.84 eV, as in HSE06. The band gap in HSE06 is 2.34 eV, and without a phonon or the flip of a spin nothing is absorbed between the two.", "The transition across r²SCAN+U's least direct gap, at Γ, is forbidden or nearly so: its Kane energy 2|p|²/m is under 0.01 eV. No transition at that point up to 3.0 eV higher has a mean Kane energy of 1 eV.", "Some polarisation reaches 1 per μm at 2.85 eV, and at 3.15 eV all of them do, a spread of 0.30 eV. By axis, it is first reached at 2.89 eV along a, 3.15 eV along b and 2.85 eV along c. In between, the strongest absorption falls back to 0.35 per μm, at 3.05 eV.", "Up to 10 eV, the mean ε₂, smoothed by 0.1 eV, has 6 peaks, of which the lowest in energy and the most prominent are 3.1 at 3.5 eV, 4.0 at 4.2 eV, 1.6 at 5.2 eV and 1.2 at 6.1 eV.", "The mean index rises by 0.1221 from 656 to 486 nm, for an Abbe number of 7.4, which doesn't count, since with the flip of a spin the crystal could absorb some of that light across its band gap.", "Sunlight (AM1.5G) offers 8.4 mA/cm² above the band gap of 2.34 eV, of which a film 500 nm thick on a mirror, with no reflection at its front, absorbs 2.4 by direct transitions. With only the radiative loss of a perfect absorber with that gap, a film's efficiency would be 4.4%."]}, "run_times": {"this_property": ["HSE06 single point with band energies (18 atoms, 63 k-points, bands at 8 k-points, spin-polarised): 7.9 min on 16 vCPUs (AMD EPYC).", "r²SCAN+U single point with independent-particle optics (18 atoms, 196 k-points, 98-point k-mesh for the optics, 171 bands, k·p interpolation between the k-points, spin-polarised): 1.7 min on 16 vCPUs (Intel Xeon).", "r²SCAN+U single point with independent-particle optics (18 atoms, 196 k-points, 1 k-point for the optics, 55 empty bands, spin-polarised): 2.4 min on 16 vCPUs (Intel Xeon).", "Together these used 3.2 vCPU-hours."]}}